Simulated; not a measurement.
{"formula": "Ag2(HF)2(HF2)F2", "space_group": "C2/c", "property": "band gap", "method": {"name": "HSE06, without phonons or spin–orbit coupling", "program": "dft", "known_error": "We have no test on such magnets, and in our tests on 44 magnetic insulators of 3d metals HSE06 missed the measured gap by 0.7 eV on average."}, "notes": ["Coordinates of k are in the reciprocal axes of the conventional cell.", "The remaining notes are on the crystal's structure and ground state.", "r²SCAN can choose the wrong magnetic order, or give one to a crystal that really has none."], "caution": "The crystal's structure or ground state is in some doubt; see the notes after the results.", "values": {"band_gap_eV": 0.78, "gap_type": "direct", "valence_top_at": "zone-boundary point k = (0.5, 0.5, 0)", "conduction_bottom_at": "zone-boundary point k = (0.5, 0.5, 0)", "least_direct_gap_eV": 0.78, "sizes_of_the_largest_moments_within_atomic_spheres_μB": {"Ag": 0.34}}, "structure": {"cell": {"a": 10.46, "b": 6.707, "c": 10.281, "beta": 116.65}, "sites": [["Ag", "8f", 0.0685, 0.245, 0.0061], ["H", "4e", 0, 0.5003, 0.25], ["H", "8f", 0.168, 0.0738, 0.7646], ["F", "8f", -0.0157, 0.5016, 0.3523], ["F", "8f", 0.109, 0.0362, 0.628], ["F", "8f", 0.2095, 0.11, 0.8735]], "relaxed_in": "r²SCAN", "starting_structure": "a calculated one from the Alexandria database"}, "ground_state": {"method": "r²SCAN", "program": "dft", "energy_above_hull_meV_per_atom": 43, "band_gap_eV": 0.34, "magnetic_order": "ferromagnetic", "kind_of_order_is_decided_in_this_method": false}, "notes_on_the_results": {"notes": ["Both edges belong to the minority spin.", "The conduction bands are as low at a point near k = (0.04, 0.46, 0.01), to within 0.01 eV.", "The remaining notes are on the crystal's structure and ground state.", "The magnetic order is undecided, since the lowest states are too close to rank with confidence."]}, "run_times": {"this_property": ["HSE06 single point with band energies, 2 runs (22 atoms, 24 k-points, bands at 5 k-points, spin-polarised): 27 to 41 s each on 16 vCPUs (AMD EPYC).", "PBEsol+U single point, 2 runs (22 atoms, 15 k-points, spin-polarised): 10 to 11 s each on 4 vCPUs (Intel Xeon).", "PBEsol+U search for the lowest filling of the orbitals (22 atoms, 15 k-points, spin-polarised, light settings): 15 s on 4 vCPUs (Intel Xeon).", "Together these used 21 vCPU-minutes."]}}